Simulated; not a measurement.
{"formula": "LiSrLa3MnO8", "space_group": "Amm2", "property": "relaxed structure and formation energy", "method": {"name": "r²SCAN+U (U = 1.7 eV on Mn)", "program": "dft", "known_error": "On oxides and halides with a U in our tests, it missed measured formation enthalpies by 0.03 eV per atom and volumes by 1% on average. Its competing phases and elements may have used any of our builds. Put on one zero, their energies agreed within 0.13 meV per atom in nine of ten, but about one magnetic run in fifty ended in another state."}, "notes": ["A learned potential took the relaxation's first steps, and DFT finished it. No distortion of lower symmetry was looked for, except any that an order of spins or orbitals brings, so the crystal may be unstable against one.", "The hull is built from a list of measured and predicted phases of these elements, in the same method. Most of those were relaxed by a learned potential and then loosely by DFT, which in a few left the potential's cell as it was.", "The energies of the metals with a U, and of O₂, F₂ and Cl₂, each have a shift that is fitted to measured formation enthalpies.", "A label such as La1 counts that element's sites, in the structure's order.", "The relaxed crystal is itself among the listed phases, one from the Materials Project.", "Its gap is called direct or indirect in the zone of the magnetic cell, which is twice as large as the crystal's primitive cell and folds its bands.", "In our tests on oxides, the gap in r²SCAN with a U missed measured ones by 0.5 eV on average, and was about as often too wide as too narrow.", "r²SCAN+U can choose the wrong magnetic order, or give one to a crystal that really has none."], "structure": {"cell": {"a": 5.389, "b": 5.373, "c": 12.629}, "sites": [["Li", "2a", 0, 0, 0], ["Sr", "2b", 0.5, 0, 0.1306], ["La", "2a", 0, 0, 0.3502], ["La", "2a", 0, 0, 0.6263], ["La", "2b", 0.5, 0, 0.8563], ["Mn", "2b", 0.5, 0, 0.4903], ["O", "2a", 0, 0, 0.1697], ["O", "2a", 0, 0, 0.8071], ["O", "2b", 0.5, 0, 0.3326], ["O", "2b", 0.5, 0, 0.6507], ["O", "8f", 0.257, 0.2443, 0.4868]], "relaxed_in": "r²SCAN+U (U = 1.7 eV on Mn)", "before_relaxation": {"source": "a calculated one from the Materials Project", "space_group": "Amm2", "cell": {"a": 5.443, "b": 5.428, "c": 12.651}, "sites": [["Li", "2a", 0, 0, 0], ["Sr", "2b", 0.5, 0, 0.1362], ["La", "2a", 0, 0, 0.3551], ["La", "2a", 0, 0, 0.632], ["La", "2b", 0.5, 0, 0.8617], ["Mn", "2b", 0.5, 0, 0.4951], ["O", "2a", 0, 0, 0.1765], ["O", "2a", 0, 0, 0.812], ["O", "2b", 0.5, 0, 0.3367], ["O", "2b", 0.5, 0, 0.6586], ["O", "8f", 0.2559, 0.2448, 0.4917]]}}, "values": {"formation_energy_eV_per_atom": -3.196, "energy_above_hull_meV_per_atom": 5, "band_gap_eV": 2.44, "gap_is_direct": true, "least_direct_gap_eV": 2.44, "density_g_per_cm3": 6.3, "volume_Å3_per_atom": 13.06, "magnetic_order": "antiferromagnetic", "kind_of_order_is_decided_in_this_method": true, "net_moment_μB_per_formula_unit": 0.0, "dimensions_of_bonding": 3, "is_polar": true, "nearest_neighbours_Å": {"Mn–O": 1.85, "Li–O": 1.96, "La–O": 2.28, "Sr–O": 2.55}, "neighbours": {"Li": "6 O (4 at 1.96, 1 at 2.14 and 1 at 2.44 Å) [LiO₆ octahedron, uneven bonds, angles 85 to 95°]", "Sr": "9 O at 2.55 to 2.74 Å", "La1 and La2": "9 O (1 at 2.28 and 8 at 2.57 to 2.74 Å)", "La3": "9 O at 2.51 to 2.77 Å", "Mn": "6 O (4 at 1.85, 1 at 1.99 and 1 at 2.03 Å) [MnO₆ octahedron]", "O1": "1 Li at 2.14 Å, 3 La (1 at 2.28 and 2 at 2.74 Å) and 2 Sr at 2.74 Å", "O2": "5 La (1 at 2.28, 2 at 2.74 and 2 at 2.77 Å) and 1 Li at 2.44 Å", "O3": "1 Mn at 1.99 Å, 1 Sr at 2.55 Å and 4 La at 2.70 Å", "O4": "1 Mn at 2.03 Å, 3 La (1 at 2.60 and 2 at 2.71 Å) and 2 Sr at 2.70 Å", "O5": "1 Mn at 1.85 Å, 1 Li at 1.96 Å, 3 La (1 at 2.51, 1 at 2.57 and 1 at 2.60 Å) and 1 Sr at 2.63 Å"}, "shortest_distances_of_other_pairs_Å": {"Li–La": 3.12, "Li–Sr": 3.16, "La–Mn": 3.18, "Sr–Mn": 3.22, "Sr–La": 3.46, "La–La": 3.49, "Li–Mn": 3.81}, "lowest_mixture_of_other_formulas": [{"formula": "LiLa3MnO7", "space_group": "P2_1/c", "share_of_atoms": 0.857, "formation_energy_eV_per_atom": -3.203, "structure_is_from": "the Materials Project"}, {"formula": "SrO", "space_group": "Fm-3m", "share_of_atoms": 0.143, "formation_energy_eV_per_atom": -3.05, "structure_is_from": "the Materials Project"}], "energy_above_that_mixture_meV_per_atom": -16}, "notes_on_the_results": {"notes": ["Through its 6 O, Li shares faces with 2 Sr and 6 La, and corners with 2 La and 4 Mn. Through its 9 O, Sr shares faces with 2 Li, 5 La and 2 Mn, edges with 4 La, and corners with 4 Sr, 4 La and 1 Mn. Through its 9 O, La1 shares faces with 2 Li, 5 La and 2 Mn, edges with 2 Sr and 2 La, and corners with 1 Li, 4 Sr and 4 La. Through its 9 O, La2 shares faces with 2 Li, 4 Sr, 1 La and 2 Mn, edges with 4 La, and corners with 1 Li and 8 La. Through its 9 O, La3 shares faces with 2 Li, 1 Sr, 4 La and 2 Mn, edges with 2 Sr and 2 La, and corners with 8 La and 1 Mn. Through its 6 O, Mn shares faces with 2 Sr and 6 La, and corners with 4 Li, 1 Sr and 1 La.", "The formation energy is relative to bcc Li, fcc Sr (ferromagnetic in r²SCAN, unlike the real metal; the moments lower that metal by about 8 meV per Sr atom), double hcp La, Mn's fitted energy and O₂'s fitted energy.", "The crystal lies 5 meV per atom above another structure of this formula, one from the Materials Project in space group Cmcm. That structure has a formation energy of −3.202 eV per atom and 13.1 Å³ per atom, and is listed with 28 atoms in its primitive cell. On its own mesh of k-points, that structure's gap is 2.5 eV in r²SCAN+U (a full calculation may find another magnetic order, and a gap that differs by about 1 eV).", "Occupations of the d shells' natural orbitals, out of 1 for each spin, with U = 1.7 eV on Mn: Mn, majority 0.99 × 3, 0.49, 0.48 and minority 0.35, 0.31, 0.15, 0.13 × 2."]}, "run_times": {"relaxation_and_ground_state": ["r²SCAN+U single point, 10 runs: from 9 s (14 atoms, 36 k-points, light settings) to 47 s (28 atoms, 24 k-points, spin-polarised, light settings) on 4 vCPUs, summing to 4.7 min.", "r²SCAN+U single point, 3 runs (spin-polarised): from 15 s (14 atoms, 300 k-points) to 48 s (28 atoms, 150 k-points) on 16 vCPUs, summing to 79 s.", "r²SCAN+U relaxation (14 atoms, 75 k-points, spin-polarised, 5 steps): 12 s on 16 vCPUs (Intel Xeon).", "r²SCAN+U single point with band energies, 2 runs (28 atoms, 150 k-points, spin-polarised): 37 s (bands at 5 k-points) and 51 s (bands at 48 k-points) on 16 vCPUs (AMD EPYC).", "Together these used 66 vCPU-minutes."]}}